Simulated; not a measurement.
{"formula": "CsVCl3", "space_group": "P6_3/mmc", "property": "phonon spectrum", "method": {"name": "harmonic phonons by finite displacements in r²SCAN+U+rVV10", "program": "The DFT code for the forces and phonopy 4.13 for the interpolation, with our own scripts for the force constants and sums", "known_error": "In our tests of r²SCAN on magnetic insulators, mostly with a U, the highest optical frequency at Γ, without any longitudinal shift, was typically 1% from the measured one and at worst 35% (17 crystals), and the entropy, which lacks the spins' part, up to 22% too low (4)."}, "notes": ["The force constants are from frozen waves at 6 distinct wavevectors, on a superlattice that is at least 12 Å across.", "Its magnetic state has less symmetry than its space group, as has any distortion that comes with it, which can split modes, and where it makes two kinds of one named point, the softer is listed.", "The LO–TO splitting is from Born charges and ε∞ found by perturbation theory with PBEsol+U, on the crystal as relaxed in PBEsol+U, with a U of 2.4 eV on V, so the longitudinal modes and the highest frequency are less sure than the rest.", "The optical frequencies at Γ are without the shift of the longitudinal modes.", "The sums over the modes are given whether or not the crystal survives to each temperature, and leave out anharmonicity, thermal expansion and the spins' part.", "An instability between the calculated wavevectors could be missed, as could a weak one to a uniform strain.", "The Debye temperature is that of a Debye spectrum with the same mean frequency, and can lie far from the usual one, which rests on the sound waves.", "The dispersion's lines are in the reciprocal axes of the conventional cell, and run from Γ up to the wave that doubles the primitive cell. A point with * is interpolated, which is least sure for the lowest branches, and can make a real mode imaginary. At ζ = 0 the longitudinal modes have their shift for that direction. The moments make some equivalent directions unlike. Each line is only one of those, and its indices don't say which.", "The remaining notes are on the crystal's structure and ground state.", "In our tests on five chlorides and bromides, the gap in r²SCAN with a U was up to 1.5 eV too narrow.", "r²SCAN+U+rVV10 can choose the wrong magnetic order, or give one to a crystal that really has none."], "structure": {"cell": {"a": 7.182, "c": 6.005}, "sites": [["Cs", "2c", "1/3", "2/3", 0.25], ["V", "2a", 0, 0, 0], ["Cl", "6h", 0.8404, 0.6808, 0.25]], "relaxed_in": "r²SCAN+U+rVV10 (U = 1 eV on V)", "starting_structure": "a measured one from the Crystallography Open Database"}, "values": {"has_imaginary_modes": false, "highest_frequency_cm-1": 323, "optical_frequencies_at_gamma_cm-1": [46, 55, 56, 56, 75, 76, 77, 131, 139, 139, 140, 141, 159, 159, 170, 170, 178, 218, 218, 220, 246, 246, 255, 264, 304, 304, 311], "highest_longitudinal_frequency_at_gamma_cm-1": 321, "frequencies_at_zone_boundary_cm-1": {"M": [30, 39, 42, 47, 48, 60, 73, 76, 76, 89, 137, 139, 140, 140, 146, 154, 160, 170, 171, 173, 218, 219, 232, 246, 246, 255, 259, 302, 303, 323], "A": [44, 44, 44, 44, 50, 50, 81, 81, 81, 81, 108, 108, 124, 124, 163, 163, 163, 163, 193, 193, 193, 193, 246, 246, 280, 280, 280, 280, 302, 302], "L": [45, 45, 51, 51, 63, 63, 80, 80, 87, 87, 116, 116, 121, 121, 159, 159, 165, 165, 194, 194, 199, 199, 241, 241, 279, 279, 285, 285, 291, 291]}, "dispersion_cm-1": {"(ζ, 0, 0)": {"ζ = 0": [0, 0, 0, 46, 55, 56, 56, 75, 77, 93, 131, 139, 139, 141, 141, 159, 162, 170, 170, 178, 219, 219, 220, 246, 246, 255, 264, 303, 311, 321], "ζ = 1/4*": [18, 24, 43, 45, 51, 54, 58, 74, 84, 89, 133, 139, 140, 140, 143, 157, 161, 170, 171, 175, 218, 219, 225, 246, 246, 255, 261, 303, 307, 322], "ζ = 1/2": [30, 39, 42, 47, 48, 60, 73, 76, 76, 89, 137, 139, 140, 140, 146, 154, 160, 170, 171, 173, 218, 219, 232, 246, 246, 255, 259, 302, 303, 323]}, "(ζ, ζ, 0)": {"ζ = 0": [0, 0, 0, 46, 55, 56, 56, 75, 77, 93, 131, 139, 139, 141, 141, 159, 162, 170, 170, 178, 219, 219, 220, 246, 246, 255, 264, 303, 311, 321], "ζ = 1/3*": [34, 43, 43, 49, 55, 55, 71, 75, 75, 91, 137, 140, 140, 142, 142, 158, 158, 171, 171, 172, 219, 225, 225, 246, 246, 255, 258, 302, 314, 314], "ζ = 1/2": [30, 39, 42, 47, 48, 60, 73, 76, 76, 89, 137, 139, 140, 140, 146, 154, 160, 170, 171, 173, 218, 219, 232, 246, 246, 255, 259, 302, 303, 323]}, "(0, 0, ζ)": {"ζ = 0": [0, 0, 0, 46, 56, 56, 69, 75, 75, 77, 131, 139, 139, 141, 141, 159, 159, 170, 170, 178, 219, 219, 220, 246, 246, 264, 292, 303, 303, 311], "ζ = 1/4*": [22, 22, 43, 47, 54, 54, 74, 74, 82, 88, 109, 109, 125, 159, 159, 160, 160, 161, 178, 178, 209, 209, 230, 258, 259, 259, 295, 297, 297, 308], "ζ = 1/2": [44, 44, 44, 44, 50, 50, 81, 81, 81, 81, 108, 108, 124, 124, 163, 163, 163, 163, 193, 193, 193, 193, 246, 246, 280, 280, 280, 280, 302, 302]}}, "density_of_states": {"bin_width_cm-1": 20, "percent_of_modes": [0, 3, 16, 8, 6, 5, 6, 8, 11, 5, 5, 4, 7, 5, 6, 5, 0]}, "mean_frequency_cm-1": 157, "mean_frequency_by_element_cm-1": {"Cs": 55, "V": 212, "Cl": 173}, "debye_temperature_of_the_mean_frequency_K": 302, "widest_gap_cm-1": 0, "zero_point_energy_meV_per_atom": 29.3, "vibrational_free_energy_meV_per_atom": {"50 K": 28, "100 K": 23, "200 K": 0, "298 K": -33, "600 K": -179, "1000 K": -432}, "vibrational_entropy_J_per_K_mol_atoms": {"50 K": 5.9, "100 K": 14.6, "200 K": 28.1, "298 K": 37.2, "600 K": 54.1, "1000 K": 66.7}, "isochoric_heat_capacity_J_per_K_mol_atoms": {"50 K": 9.0, "100 K": 16.4, "200 K": 21.9, "298 K": 23.5, "600 K": 24.6, "1000 K": 24.8}, "isochoric_specific_heat_at_298_K_J_per_g_K": 0.405, "mean_on_site_force_constant_N_per_m": {"Cs": 26, "V": 159, "Cl": 73}, "rms_displacement_along_one_axis_at_298_K_Å": {"Cs": 0.154, "V": 0.114, "Cl": 0.132}, "rms_displacement_along_one_axis_at_0_K_Å": {"Cs": 0.05, "V": 0.048, "Cl": 0.059}, "rms_displacement_by_axis_at_298_K_Å": {"Cs": {"c": 0.173, "perpendicular to c": 0.144}, "V": {"c": 0.111, "perpendicular to c": 0.116}, "Cl": {"c": 0.131, "perpendicular to c": 0.133}}}, "ground_state": {"method": "r²SCAN+U+rVV10", "program": "dft", "energy_above_hull_meV_per_atom": 0, "magnetic_order": "antiferromagnetic"}, "notes_on_the_results": {"notes": ["The zone's boundary is listed only where a wave doubles the cell. The softest mode there has 53% of its kinetic energy on Cl, 26% on V and 21% on Cs, and moves the atoms mostly along c.", "The spectrum has no gap wider than 6 cm⁻¹.", "The forces are those of its calculated antiferromagnetic order at 0 K.", "The remaining notes are on the crystal's structure and ground state.", "An estimate puts this formula's other structure higher. It rests on a stored DFT result in the DFT code's r²SCAN+U, shifted by a fit to the scale of the DFT code's r²SCAN+U+rVV10. Only the shift depends on a structure that a learned potential relaxed."]}, "run_times": {"this_property": ["r²SCAN+U+rVV10 single point, 48 runs (spin-polarised): from 15 s (20 atoms, 32 k-points) to 52 s (40 atoms, 16 k-points) on 16 vCPUs, summing to 23 min.", "PBEsol+U single point (20 atoms, 16 k-points, spin-polarised): 18 s on 4 vCPUs (AMD EPYC).", "PBEsol+U single point (20 atoms, 72 k-points, spin-polarised): 11 s on 16 vCPUs (AMD EPYC).", "PBEsol+U relaxation (20 atoms, 16 k-points, spin-polarised, 5 steps): 13 s on 16 vCPUs (AMD EPYC).", "PBEsol+U single point with band energies, 2 runs (20 atoms, 72 k-points, spin-polarised): 13 s (bands at 25 k-points) and 30 s (bands at 58 k-points) on 16 vCPUs (AMD EPYC).", "PBEsol+U DFPT permittivity and Born charges with their ground state (20 atoms, 16 k-points, 72-point k-mesh for the field's response in a reduced basis, spin-polarised): 4.0 min on 16 vCPUs (AMD EPYC).", "phonopy, phonon spectrum and thermal properties from given force constants (10 atoms): 2 s on 4 vCPUs (AMD EPYC).", "phonopy, phonon density of states from given force constants (10 atoms): 2 s on 4 vCPUs (AMD EPYC).", "phonopy, phonon dispersion from given force constants (10 atoms): 1 s on 4 vCPUs (AMD EPYC).", "Together these used 7.6 vCPU-hours."]}}